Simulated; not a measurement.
{"formula": "FeSiO3", "space_group": "Pbca", "property": "a calculation that gave no result", "of": "relaxed structure and ground state", "method": {"name": "vdW-DF-cx", "program": "VASP 6.6.1", "in_general": "The crystal is relaxed with density functional theory in VASP, a plane-wave PAW code, using vdW-DF-cx, a nonlocal van der Waals functional, with spin. DFT starts from a learned potential's guess (PET-MAD or PET-OMat) where that lies near the starting structure, and from the starting structure too where the guess goes far. A few collinear magnetic orders are tried wherever a moment survives, and the relaxation keeps the starting symmetry unless such an order lowers it. All this is at 0 K, for perfectly ordered crystals, without zero-point energy, spin–orbit coupling or a Hubbard U. VASP gives the energies, forces and stresses, and our own optimiser moves the atoms and the cell, with the stress corrected for the finite cutoff."}, "notes": ["Its times may leave out other runs that it had begun."], "structure": {"relaxed_in": null, "starting_structure": "a measured one from the Crystallography Open Database", "before_relaxation": {"space_group": "Pbca", "cell": {"a": 5.239, "b": 18.417, "c": 9.073}, "sites": [["Fe", "8c", 0.1259, 0.1242, 0.1539], ["Fe", "8c", 0.1338, 0.1223, 0.5145], ["Si", "8c", 0.0486, 0.7276, 0.661], ["Si", "8c", 0.211, 0.0268, 0.8346], ["O", "8c", 0.039, 0.6847, 0.166], ["O", "8c", 0.06, 0.6881, 0.5039], ["O", "8c", 0.084, 0.5523, 0.7027], ["O", "8c", 0.182, 0.1977, 0.736], ["O", "8c", 0.193, 0.567, 0.9804], ["O", "8c", 0.215, 0.5611, 0.3374]]}}, "notes_on_the_results": {"notes": ["It was stopped before it finished."]}, "run_times": {"this_calculation": ["The learned potential PET-OMat, first guess at the structure, which DFT may not use (80 atoms): 17 s on 4 vCPUs (AMD EPYC).", "VASP, vdW-DF-cx single point (80 atoms, 6 k-points, spin-polarised, light settings): 22 min on 32 vCPUs (AMD EPYC).", "The learned potential PET-OMat, finite-difference Hessian to precondition DFT's relaxation (80 atoms): 25 s on 4 vCPUs (AMD EPYC).", "VASP, vdW-DF-cx relaxation, unfinished (80 atoms, 24 k-points, spin-polarised): 10 h on 32 vCPUs (AMD EPYC).", "Together these used 332 vCPU-hours."]}}